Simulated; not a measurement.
{"formula": "Y8NiPd2", "space_group": "C2/m", "property": "a calculation that gave no result", "of": {"calculation": "a calculation of field gradients", "settings": {"element": "Ni", "spin_orbit": false}}, "method": {"name": "a calculation of field gradients, for the crystal as relaxed in r²SCAN", "program": "dft"}, "notes": ["The remaining notes are on the crystal's structure and ground state.", "r²SCAN can give a metal moments that are too large, or that the real one lacks, and can choose the wrong order."], "caution": "The crystal's structure or ground state is in some doubt; see the notes after the results.", "structure": {"cell": {"a": 17.322, "b": 5.121, "c": 6.722, "beta": 105.38}, "sites": [["Y", "4i", 0.0893, 0, 0.4434], ["Y", "4i", 0.1642, 0, 0.9749], ["Y", "4i", 0.2974, 0, 0.6796], ["Y", "4i", 0.4666, 0, 0.2105], ["Ni", "2a", 0, 0, 0], ["Pd", "4i", 0.3107, 0, 0.2748]], "relaxed_in": "r²SCAN", "starting_structure": "a calculated one from the Alexandria database"}, "ground_state": {"method": "r²SCAN", "program": "dft", "energy_above_hull_meV_per_atom": 68, "magnetic_order": "antiferromagnetic", "kind_of_order_is_decided_in_this_method": false}, "notes_on_the_results": {"notes": ["The electrons settled in another state when they were calculated again.", "The remaining notes are on the crystal's structure and ground state.", "The magnetic order is undecided, since the lowest states are too close to rank with confidence."]}, "run_times": {"this_calculation": ["r²SCAN single point with electric field gradients, 2 runs (22 atoms, 168 k-points, spin-polarised): 9.1 to 12 min each on 16 vCPUs."]}}